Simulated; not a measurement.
{"formula": "AgHgPS4", "space_group": "Pc", "property": "dielectric response", "method": {"name": "r²SCAN perturbation theory, at 0 K", "program": "dft", "known_error": "In our tests against measurements, in r²SCAN, electronic permittivities over 5, in transition metals' compounds, were typically 16% too high (12 crystals), and static ones under 20 in those compounds were 13% off (10, mostly measured at room temperature)."}, "notes": ["The indices and the reflectance, at normal incidence, hold well below the gap and above the vibrations, and the polarisability is by Clausius and Mossotti's relation. A single permittivity is a mean over directions, and the single index and the reflectance follow from the mean electronic permittivity. The principal indices are listed lowest first, and the birefringence is their spread.", "Tensors have x along a and y in the plane of a and b, and a Born tensor is that of the atom at its site's listed position, with a row for each direction of the field. An element's sites are numbered in the structure's order.", "The listed frequencies are harmonic, at Γ and transverse, with each degenerate set given once. Stability away from Γ wasn't calculated.", "The static permittivity is for a cell that keeps its shape, so it leaves out any part from a piezoelectric strain.", "The values leave out spin–orbit coupling.", "The remaining notes are on the crystal's structure and ground state.", "r²SCAN puts Cu's and Ag's filled d levels too high, so such a compound's gap is typically 0.6 to 1.1 eV too narrow, and can close."], "caution": "Some of these results are doubtful; see the notes after them.", "values": {"static_permittivity": 13.2, "electronic_permittivity": 6.6, "ionic_permittivity": 6.58, "refractive_index": 2.57, "principal_refractive_indices": [2.519, 2.585, 2.603], "birefringence": 0.083, "reflectance_below_the_gap": 0.193, "electronic_polarisability_Å3_per_formula_unit": 24.3, "static_permittivity_tensor": [[12.9, 0, -0.1], [0, 15.1, 0], [-0.1, 0, 11.5]], "electronic_permittivity_tensor": [[6.77, 0, -0.02], [0, 6.35, 0], [-0.02, 0, 6.69]], "born_charges_e": [{"site": "Ag", "mean": 1.04, "tensor": [[1.05, 0.08, 0.15], [-0.01, 0.84, 0.15], [-0.14, -0.03, 1.23]]}, {"site": "Hg", "mean": 2.64, "tensor": [[2.72, 0.36, 0.29], [-0.25, 2.81, -0.25], [-0.3, 0.2, 2.39]]}, {"site": "P", "mean": 3.04, "tensor": [[3.27, 0.18, -1.27], [-0.03, 2.8, -1.22], [1.33, 0.86, 3.04]]}, {"site": "S1", "mean": -1.76, "tensor": [[-1.25, 0.01, -0.13], [0.15, -1.87, 0.87], [-0.6, 0.67, -2.16]]}, {"site": "S2", "mean": -1.64, "tensor": [[-1.24, 0.29, 0.23], [0.3, -2.5, 0.05], [-0.02, 0.68, -1.17]]}, {"site": "S3", "mean": -1.66, "tensor": [[-1.8, 0.27, 0.71], [0.16, -1.0, -0.07], [0.41, -0.66, -2.17]]}, {"site": "S4", "mean": -1.67, "tensor": [[-2.76, -0.29, 0.03], [-0.12, -1.07, -0.07], [-0.68, -0.37, -1.17]]}], "infrared_active_frequencies_cm-1": [33, 36, 37, 40, 46, 47, 52, 55, 60, 91, 101, 114, 135, 144, 151, 165, 166, 175, 178, 194, 198, 239, 242, 255, 261, 271, 272, 287, 289, 289, 296, 397, 401, 501, 503, 511, 511, 523, 539], "permittivity_that_each_adds": [0.04, 0.0, 0.33, 0.25, 0.0, 0.8, 0.21, 0.25, 0.24, 1.24, 1.17, 0.83, 0.06, 0.01, 0.0, 0.01, 0.06, 0.0, 0.01, 0.0, 0.01, 0.0, 0.01, 0.03, 0.0, 0.03, 0.02, 0.09, 0.01, 0.09, 0.02, 0.0, 0.0, 0.19, 0.21, 0.17, 0.03, 0.18, 0.01], "other_optical_frequencies_cm-1": [], "highest_polar_longitudinal_frequency_cm-1": 550}, "structure": {"cell": {"a": 6.32, "b": 6.486, "c": 9.835, "beta": 129.13}, "sites": [["Ag", "2a", 0, 0.1379, 0], ["Hg", "2a", 0.2457, 0.3156, 0.745], ["P", "2a", 0.49, 0.1839, 0.4963], ["S", "2a", 0.1302, 0.3091, 0.2832], ["S", "2a", 0.4294, 0.1193, 0.0261], ["S", "2a", 0.6225, 0.3478, 0.7172], ["S", "2a", 0.7762, 0.2148, 0.4602]], "relaxed_in": "r²SCAN", "starting_structure": "a calculated one from the Open Quantum Materials Database"}, "ground_state": {"method": "r²SCAN", "program": "dft", "energy_above_hull_meV_per_atom": 0, "magnetic_order": "none"}, "notes_on_the_results": {"notes": ["The k-mesh may be coarse for the vibrations. It wasn't refined further, since a small error in their forces would change the static permittivity by under 4%.", "Of the 6.58 that the ions add to the mean permittivity, 1.24 comes from the vibration at 91 cm⁻¹ (kinetic energy 47% S, 29% Ag and 15% P), 1.17 from that at 101 cm⁻¹ (50% S, 19% Ag, 17% P and 14% Hg) and 0.83 from that at 114 cm⁻¹ (49% S, 28% Ag and 16% P). The lowest vibration that adds 0.1 or more is at 37 cm⁻¹ (75% Ag, 13% S and 10% Hg), and adds 0.33. The polar vibrations' mean frequency, weighted by what each adds and taken over inverse squares, is 70 cm⁻¹.", "The lowest optical vibration's kinetic energy is 89% Hg, and the highest one's 64% P and 35% S."]}, "run_times": {"this_property": ["r²SCAN DFPT Γ-point phonons, permittivity and Born charges with their ground state (14 atoms, 54 k-points, further k-points of its own for the field's response): 85 s on 16 vCPUs (AMD EPYC)."]}}